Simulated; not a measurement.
{"formula": "LiNbCl6", "space_group": "R-3", "property": "spin–orbit splittings at the band edges", "method": {"name": "r²SCAN with spin–orbit coupling", "program": "dft", "known_error": "In our tests on 11 semiconductors with no atom heavier than tellurium, r²SCAN's split-off energies were typically 5% under the measured ones (in Carrier and Wei, arXiv:cond-mat/0403409), while its gaps are usually too narrow, and its spin splittings have had only one test against measurement (Sakano et al., arXiv:1205.3005)."}, "notes": ["The bands, and so the gap, were made self-consistent with spin–orbit coupling, with no atom moved.", "The crystal has an inversion, which with time reversal keeps every level twofold, so no band's spins are split.", "Coordinates of k are in the reciprocal axes of the conventional cell.", "The remaining notes are on the crystal's structure and ground state.", "The gap of a halide in r²SCAN+rVV10 is typically 25 to 35% too narrow, by our tests."], "values": {"r²SCAN_gap_without_the_coupling_eV": 2.37, "r²SCAN_gap_with_the_coupling_eV": 2.34, "valence_top_at": "near k = (0.12, 0, 0)", "conduction_bottom_at": "zone-boundary point k = (0.5, 0, 0.5)", "valence_spin_splitting_meV": 0, "valence_spin_splitting_coefficient_α_eV_Å": 0, "conduction_spin_splitting_meV": 0, "conduction_spin_splitting_coefficient_α_eV_Å": 0}, "structure": {"cell": {"a": 6.137, "c": 16.871}, "sites": [["Li", "3a", 0, 0, 0], ["Nb", "3b", 0, 0, 0.5], ["Cl", "18f", 0, 0.3153, 0.5805]], "relaxed_in": "r²SCAN+rVV10", "starting_structure": "a calculated one from the Alexandria database"}, "ground_state": {"method": "r²SCAN+rVV10", "program": "dft", "energy_above_hull_meV_per_atom": 21, "magnetic_order": "none"}, "notes_on_the_results": {"notes": ["Without the coupling, neither edge is a threefold level that lies clear of the other bands, so no split-off energy is given."]}, "run_times": {"this_property": ["r²SCAN single point, 2 runs (8 atoms): 3 s (4×4×4 k-mesh) and 5 s (6×6×6 k-mesh) on 4 vCPUs (Intel Xeon).", "r²SCAN single point with band energies, 3 runs (8 atoms, 4×4×4 k-mesh): from 4 s (bands at 26 k-points) to 5 s (bands at 30 k-points) on 4 vCPUs (Intel Xeon), summing to 14 s.", "r²SCAN+SOC single point with band energies (8 atoms, 4×4×4 k-mesh, with a search for the band edges over many further k-points): 7 s on 16 vCPUs (Intel Xeon).", "Together these used 3.3 vCPU-minutes."]}}